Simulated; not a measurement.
{"material": "amorphous SiO₂/largely crystalline HfO₂ with an oxide layer of 75% Ce and 25% Dy", "family": "dipole layers between amorphous silica and largely crystalline hafnia", "design": {"dopant": "Ce", "codopant": "Dy", "share": 25}, "added_cations_1e14_per_cm2": {"Ce": 5.44, "Dy": 1.81}, "method": "Learned potentials made this structure. NEP89 quenched the two films, and PET-MAD relaxed them, and then, with every mass set to 25 u, melted the middle of the stack at 5000 K, held it at 3200 K for 4.5 ps, cooled it to 1400 K in 9 ps and then to 100 K, and relaxed it. r²SCAN in our DFT code at 500 eV (PAW, Γ point, dipole correction) then relaxed it for up to 12 steps, towards 0.12 eV/Å. Atoms tagged 0 stayed where the potentials put them, and those tagged 2 moved as one body. The undoped stacks' and crystalline oxides' values were calculated beforehand in our DFT code, with the same PAW files. A threshold shift is the vacuum step of a blank, which is the same stack with a layer of HfO₂, less this stack's. The learned potential is poor for open 4f shells, so it melted Y in place of Dy, and only the DFT relaxation tells the two apart. There Dy is trivalent, with its 4f electrons held in the core, so their levels are left out of the gap.", "check_against_measurements": "This method missed its check: for six elements, differences between mean shifts were 0.32 V off, where 0.25 was allowed and predicting no change gives 0.44. That supports a large change's direction, and not its size. The other quantities are unchecked. No measured shift was compared for Ce. Measured with Dy alone, in other stacks: about −0.25 V from a 1 nm cap, of which an unknown share reached the interface (Van Elshocht et al., Journal of Vacuum Science and Technology B 27, 209, 2009).", "limits": "There is no silicon channel, gate metal or fixed charge, and the layer was put at the interface by hand. The potentials have no explicit long-range electrostatics. PET-MAD's energies favour large dipoles more than r²SCAN's do, so it probably exaggerates differences between layers. The slab's free faces can set its gap. The melt's height is fixed by an assumed volume for each oxide, which the added thickness mostly repeats.", "note": "This is one small glass. Its step scatters from glass to glass by 0.6 to 1.2 V, depending on the layer, so only the mean of many is a prediction. A state's shares are as our DFT code divides it among the atoms, and another division would give other shares.", "caution": "Some of these results are doubtful; see the notes after them.", "zero_of_the_shifts": "The blank only adds HfO₂ to HfO₂, which should shift nothing, yet its vacuum step lies 0.26 ± 0.05 V from that of the stack with no layer, for an unknown cause. So the zero of these shifts is unsure by about that much, and those from the blank were mostly more negative than the measured ones.", "threshold_shift_of_all_cells_V": {"mean": -0.391, "standard_error": 0.057, "cells": 126, "mean_from_the_stack_with_no_layer": -0.13}, "r2SCAN": {"vacuum_step_hafnia_less_silica_eV": -1.572, "slab_gap_eV": 1.545, "highest_filled_state_shares": {"Si": 0.03, "O": 0.95, "Hf": 0.0, "Dy": 0.01, "Ce": 0.01}, "lowest_empty_state_shares": {"Si": 0.0, "O": 0.04, "Hf": 0.0, "Dy": 0.0, "Ce": 0.95}, "threshold_shift_V": 0.331, "largest_force_left_eV_per_angstrom": 0.149, "dopants": {"Ce": {"effective_coordination_number": 4.67, "oxygen_bond_angstrom": 2.213, "share_of_its_oxygens_on_Si": 0.32, "share_of_its_oxygens_on_Hf": 0.64}, "Dy": {"effective_coordination_number": 5.14, "oxygen_bond_angstrom": 2.24, "share_of_its_oxygens_on_Si": 0.55, "share_of_its_oxygens_on_Hf": 0.55}}, "Si_O_Si_bridges": 41, "oxygens_on_one_Si": 14, "O_O_bonds": 0}, "structure_from_the_learned_potentials": {"cell_angstrom": [10.5, 10.5, 29.0], "elements": "Si Si O O O O Si Si O Si Si Si O O Si O O O O O Si Si Si O Si Si O O Si Si O Si O O O O O Si Si O O O O O O O O O O O Si O Si O O O Si O O O Si O O O O O O O O Si Si O O O O O Hf Hf Hf O O O Hf O O O O O Hf O Hf O Hf O O O O Hf O O Hf O Hf Hf Hf O O Hf Hf O Hf O O O O O Hf O O O O O Hf Hf Hf O Hf O Hf O O O O O O Hf O O O O O Hf O Hf O Dy O O Ce O O O O Ce Ce O Dy O O Ce Ce O O O Ce O O", "tags": "11101110100010000010101010011111000100001110011001001010010111100110010111211111121212222121212112221222111211222212111221212112221111222222112111111111111111111111111", "positions_angstrom": [[8.01, 9.065, 13.896], [8.234, 0.95, 8.994], [1.724, 5.675, 9.293], [2.651, 1.291, 7.0], [7.054, 9.725, 15.026], [9.88, 7.008, 11.764], [3.895, 6.549, 11.164], [8.625, 1.405, 5.89], [5.98, 5.292, 13.676], [2.862, 2.906, 6.93], [1.826, 6.92, 8.283], [10.411, 3.842, 5.84], [1.073, 6.247, 17.256], [6.499, 3.457, 7.163], [7.624, 4.631, 7.208], [4.256, 3.054, 6.009], [7.015, 5.874, 6.384], [8.949, 10.359, 5.468], [1.599, 1.352, 13.385], [7.37, 8.236, 5.342], [9.835, 0.558, 12.912], [3.783, 0.12, 7.037], [2.538, 4.332, 9.708], [3.461, 9.398, 6.006], [5.847, 6.909, 13.3], [7.291, 8.768, 8.548], [8.755, 1.414, 7.533], [5.875, 2.751, 13.034], [0.195, 3.198, 11.444], [8.032, 3.935, 10.078], [8.259, 4.14, 13.507], [4.68, 2.118, 13.948], [2.096, 7.242, 5.137], [6.136, 8.044, 7.658], [7.091, 1.838, 5.404], [3.38, 3.144, 13.811], [9.135, 4.276, 6.753], [0.604, 6.722, 5.624], [6.324, 7.329, 6.194], [3.176, 3.6, 8.388], [0.89, 6.26, 14.507], [1.559, 8.364, 9.055], [7.806, 2.352, 9.717], [7.843, 4.937, 8.771], [9.776, 2.42, 5.258], [7.802, 8.13, 9.93], [0.324, 9.863, 12.362], [1.421, 3.504, 6.423], [3.222, 7.095, 7.46], [9.544, 4.11, 10.728], [3.409, 7.758, 5.982], [8.639, 8.682, 7.589], [6.795, 4.08, 12.842], [4.869, 7.239, 5.473], [8.405, 10.096, 12.658], [10.0, 7.893, 5.359], [8.78, 8.806, 5.94], [2.787, 9.864, 10.948], [7.026, 10.352, 8.796], [6.967, 4.344, 11.24], [1.754, 2.845, 13.866], [5.37, 6.833, 11.759], [1.516, 3.29, 10.456], [5.224, 0.85, 6.813], [3.758, 9.966, 8.498], [0.811, 3.825, 12.869], [3.715, 4.991, 10.643], [0.204, 5.249, 5.004], [0.657, 6.54, 7.241], [3.026, 9.046, 9.633], [5.748, 2.313, 6.291], [9.397, 0.134, 9.772], [9.687, 0.983, 14.447], [1.03, 2.517, 20.383], [7.9, 2.6, 23.991], [2.122, 8.595, 14.867], [8.845, 7.435, 20.205], [7.519, 2.906, 18.844], [5.332, 7.86, 19.564], [4.783, 7.617, 14.284], [3.4, 3.447, 17.484], [2.65, 6.105, 23.985], [10.152, 0.869, 19.863], [10.341, 2.603, 23.934], [9.039, 2.616, 20.195], [7.902, 6.099, 23.986], [2.643, 9.604, 23.988], [10.295, 7.856, 21.977], [9.046, 7.852, 23.564], [8.514, 4.823, 19.136], [6.459, 9.6, 22.464], [9.411, 8.377, 14.374], [9.047, 0.849, 23.566], [1.594, 8.586, 18.015], [7.572, 4.347, 22.174], [3.976, 9.424, 19.656], [6.238, 0.708, 18.045], [3.793, 0.851, 23.564], [5.045, 0.85, 21.979], [7.575, 0.848, 22.178], [1.845, 6.863, 18.968], [5.046, 7.849, 21.977], [3.793, 7.853, 23.561], [3.796, 4.352, 23.566], [10.409, 4.112, 19.713], [7.599, 3.629, 16.916], [3.243, 5.386, 15.753], [1.21, 6.105, 22.458], [8.054, 5.633, 17.281], [6.875, 6.66, 20.258], [6.46, 6.099, 22.463], [7.574, 7.851, 22.176], [5.045, 4.35, 21.981], [10.297, 0.851, 21.978], [9.016, 9.44, 19.844], [10.342, 6.104, 23.931], [7.887, 9.675, 18.116], [6.201, 2.371, 20.34], [5.643, 4.062, 18.592], [2.323, 7.856, 22.17], [2.325, 0.854, 22.172], [6.456, 9.512, 20.36], [6.459, 2.597, 22.464], [1.723, 4.345, 16.889], [1.207, 9.605, 22.459], [9.151, 6.131, 15.768], [5.254, 0.596, 19.813], [10.338, 9.605, 23.933], [1.21, 2.604, 22.461], [2.648, 2.604, 23.99], [9.376, 9.718, 16.785], [8.638, 1.159, 18.297], [1.897, 4.719, 19.09], [0.22, 6.312, 20.15], [5.084, 9.6, 23.931], [9.047, 4.349, 23.561], [5.09, 2.6, 23.938], [5.092, 6.104, 23.937], [7.895, 9.6, 23.996], [2.324, 4.353, 22.174], [3.781, 6.549, 19.36], [2.371, 10.359, 18.722], [10.296, 4.35, 21.976], [2.834, 6.822, 14.374], [5.218, 2.155, 15.499], [9.969, 1.628, 16.462], [2.837, 6.842, 12.367], [6.115, 8.59, 17.85], [9.547, 5.932, 13.563], [6.225, 6.007, 16.725], [9.947, 1.818, 11.847], [0.77, 0.914, 18.131], [1.176, 3.07, 15.38], [3.864, 3.754, 19.639], [9.764, 8.741, 10.664], [4.339, 0.545, 13.773], [2.465, 9.969, 13.034], [7.292, 7.66, 13.336], [3.481, 10.422, 16.951], [5.208, 4.251, 16.362], [0.135, 8.063, 16.137], [8.677, 7.483, 18.223], [10.489, 3.559, 17.72], [3.794, 7.634, 9.956], [5.169, 10.213, 15.991], [3.534, 1.552, 19.45], [1.167, 9.94, 20.348]]}, "structure_after_r2SCAN": {"cell_angstrom": [10.5, 10.5, 29.0], "elements": "Si Si O O O O Si Si O Si Si Si O O Si O O O O O Si Si Si O Si Si O O Si Si O Si O O O O O Si Si O O O O O O O O O O O Si O Si O O O Si O O O Si O O O O O O O O Si Si O O O O O Hf Hf Hf O O O Hf O O O O O Hf O Hf O Hf O O O O Hf O O Hf O Hf Hf Hf O O Hf Hf O Hf O O O O O Hf O O O O O Hf Hf Hf O Hf O Hf O O O O O O Hf O O O O O Hf O Hf O Dy O O Ce O O O O Ce Ce O Dy O O Ce Ce O O O Ce O O", "tags": "11101110100010000010101010011111000100001110011001001010010111100110010111211111121212222121212112221222111211222212111221212112221111222222112111111111111111111111111", "positions_angstrom": [[8.113, 9.201, 13.85], [8.229, 0.962, 8.995], [1.756, 5.687, 9.309], [2.651, 1.291, 7.0], [7.193, 9.882, 14.994], [10.099, 7.072, 11.874], [3.998, 6.55, 11.09], [8.625, 1.405, 5.89], [6.148, 5.487, 13.633], [2.862, 2.906, 6.93], [1.826, 6.92, 8.283], [10.411, 3.842, 5.84], [1.482, 6.749, 17.051], [6.499, 3.457, 7.163], [7.624, 4.631, 7.208], [4.256, 3.054, 6.009], [7.015, 5.874, 6.384], [8.949, 10.359, 5.468], [1.772, 1.569, 13.222], [7.37, 8.236, 5.342], [9.925, 0.691, 12.875], [3.783, 0.12, 7.037], [2.599, 4.355, 9.699], [3.461, 9.398, 6.006], [5.956, 7.08, 13.174], [7.291, 8.768, 8.548], [8.755, 1.414, 7.533], [6.021, 2.943, 13.008], [0.265, 3.272, 11.384], [8.1, 3.954, 10.054], [8.411, 4.316, 13.518], [4.793, 2.352, 13.895], [2.096, 7.242, 5.137], [6.136, 8.044, 7.658], [7.091, 1.838, 5.404], [3.509, 3.388, 13.711], [9.135, 4.276, 6.753], [0.604, 6.722, 5.624], [6.324, 7.329, 6.194], [3.176, 3.6, 8.388], [1.293, 5.871, 14.612], [1.573, 8.364, 9.064], [7.82, 2.372, 9.726], [7.843, 4.937, 8.771], [9.776, 2.42, 5.258], [7.855, 8.164, 9.936], [0.422, 10.003, 12.333], [1.421, 3.504, 6.423], [3.222, 7.095, 7.46], [9.636, 4.156, 10.615], [3.409, 7.758, 5.982], [8.639, 8.682, 7.589], [6.956, 4.256, 12.826], [4.869, 7.239, 5.473], [8.496, 10.26, 12.642], [10.0, 7.893, 5.359], [8.78, 8.806, 5.94], [2.856, 9.836, 10.944], [7.026, 10.352, 8.796], [7.11, 4.463, 11.231], [1.888, 3.041, 13.762], [5.483, 6.87, 11.645], [1.609, 3.297, 10.449], [5.224, 0.85, 6.813], [3.758, 9.966, 8.498], [0.857, 3.961, 12.79], [3.82, 4.995, 10.578], [0.204, 5.249, 5.004], [0.657, 6.54, 7.241], [3.054, 9.028, 9.62], [5.748, 2.313, 6.291], [9.413, 0.17, 9.769], [9.881, 1.181, 14.394], [1.331, 3.0, 20.232], [8.181, 3.079, 23.848], [2.063, 8.703, 14.678], [9.142, 7.9, 20.079], [7.8, 3.416, 18.774], [5.573, 8.309, 19.482], [4.852, 7.84, 14.067], [3.593, 3.896, 17.323], [2.931, 6.584, 23.841], [10.389, 1.325, 19.737], [10.622, 3.082, 23.79], [9.334, 3.096, 20.085], [8.183, 6.578, 23.842], [2.924, 10.083, 23.845], [10.576, 8.334, 21.834], [9.327, 8.331, 23.42], [8.776, 5.291, 19.039], [6.74, 10.079, 22.32], [9.508, 8.534, 14.354], [9.328, 1.328, 23.422], [1.694, 9.041, 17.964], [7.854, 4.825, 22.031], [4.216, 9.882, 19.49], [6.395, 1.035, 17.873], [4.074, 1.33, 23.42], [5.327, 1.329, 21.836], [7.856, 1.326, 22.034], [2.132, 7.304, 18.817], [5.327, 8.328, 21.833], [4.075, 8.332, 23.417], [4.077, 4.831, 23.422], [10.703, 4.582, 19.564], [7.886, 4.036, 16.822], [3.671, 5.742, 15.65], [1.491, 6.584, 22.314], [8.279, 6.078, 17.188], [7.157, 7.135, 20.118], [6.741, 6.578, 22.319], [7.855, 8.33, 22.032], [5.327, 4.829, 21.837], [10.578, 1.33, 21.834], [9.282, 9.888, 19.732], [10.624, 6.583, 23.787], [8.068, 10.119, 18.058], [6.46, 2.816, 20.186], [5.891, 4.526, 18.427], [2.605, 8.334, 22.026], [2.606, 1.333, 22.029], [6.726, 10.002, 20.201], [6.74, 3.076, 22.32], [1.91, 4.792, 16.582], [1.488, 10.083, 22.315], [9.536, 6.41, 15.783], [5.479, 1.06, 19.682], [10.619, 10.083, 23.79], [1.491, 3.082, 22.317], [2.93, 3.083, 23.846], [9.539, 10.19, 16.707], [8.804, 1.61, 18.242], [2.146, 5.205, 18.939], [0.484, 6.785, 19.983], [5.366, 10.079, 23.788], [9.328, 4.827, 23.418], [5.372, 3.079, 23.794], [5.373, 6.583, 23.793], [8.176, 10.079, 23.853], [2.606, 4.832, 22.031], [4.059, 6.989, 19.236], [2.588, 10.819, 18.558], [10.577, 4.828, 21.832], [2.961, 6.99, 14.263], [5.349, 2.42, 15.436], [10.108, 2.06, 16.362], [2.934, 6.809, 12.29], [6.366, 8.938, 17.765], [9.86, 5.98, 13.605], [6.535, 6.402, 16.429], [9.997, 1.919, 11.79], [0.962, 1.364, 17.989], [1.378, 3.233, 15.3], [4.052, 4.201, 19.419], [9.796, 8.811, 10.691], [4.465, 0.776, 13.734], [2.583, 10.163, 12.982], [7.374, 7.868, 13.203], [3.549, 10.657, 16.728], [5.49, 4.612, 16.192], [0.266, 8.514, 16.146], [8.954, 7.934, 18.083], [10.741, 4.05, 17.564], [3.847, 7.629, 9.894], [5.363, 10.563, 15.933], [3.776, 1.982, 19.219], [1.434, 10.437, 20.214]]}, "notes_on_the_results": {"known_limit": "Where our DFT code holds a lanthanide's 4f shell in the core, it uses pslibrary's PAW files with an added f projector. That projector was set by agreement with VASP, so a repeat in VASP isn't wholly independent. "}, "run_times": ["melt and quench of 2 cells with the learned potential PET-MAD, 64 runs (167 atoms): 2,269 to 6,037 s each on 4 vCPUs (AMD EPYC, Intel Xeon).", "r²SCAN relaxation in our DFT code, 127 runs (167 atoms): 453 to 4,989 s each on 16 vCPUs (AMD EPYC, Intel Xeon).", "HSE06 single point in our DFT code, 4 runs (167 atoms): 740 to 1,771 s each on 16 vCPUs (Intel Xeon).", "r²SCAN relaxation in our DFT code, with no result as it passed its time limit: 21,604 s on 16 vCPUs (Intel Xeon)."]}